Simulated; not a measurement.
{"formula": "CaNbF6", "space_group": "C2/m", "property": "phonon spectrum", "method": {"name": "harmonic phonons by finite displacements in r²SCAN", "program": "The DFT code for the forces and phonopy 4.13 for the dynamical matrices, with our own scripts for the force constants, their interpolation and the sums", "known_error": "In our tests of r²SCAN on magnetic insulators, mostly with a U, the highest optical frequency at Γ, without any longitudinal shift, was typically 1% from the measured one and at worst 35% (17 crystals), and the entropy, which lacks the spins' part, up to 22% too low (4). Those tests had phonopy's usual interpolation, and not this one, which hasn't been tested against measurement. It's least sure for the softest sound waves, which it can make too stiff or too soft, and so for the displacements, above all in layers, chains or molecules."}, "notes": ["The force constants are from frozen waves at 6 distinct wavevectors, on a superlattice that is at least 11 Å across. 2 further waves were calculated apart, and the interpolation doesn't use them.", "The LO–TO splitting is from Born charges and ε∞ found by perturbation theory with PBEsol+U, on the crystal as relaxed in PBEsol+U, with a U of 3.5 eV on Nb, so the longitudinal modes and the highest frequency are less sure than the rest.", "The optical frequencies at Γ are without the shift of the longitudinal modes.", "The sums over the modes are given whether or not the crystal survives to each temperature, and leave out anharmonicity, thermal expansion and the spins' part.", "An instability between the calculated wavevectors could be missed, as could a weak one to a uniform strain.", "The Debye temperature is that of a Debye spectrum with the same mean frequency, and can lie far from the usual one, which rests on the sound waves.", "Wavevectors q are in the reciprocal axes of the conventional cell.", "The remaining notes are on the crystal's structure and ground state.", "r²SCAN can choose the wrong magnetic order, or give one to a crystal that really has none."], "caution": "Some of these results are doubtful; see the notes after them.", "values": {"has_imaginary_modes": null, "highest_frequency_cm-1": 650, "optical_frequencies_at_gamma_cm-1": [4, 12, 16, 111, 112, 140, 179, 205, 206, 207, 212, 214, 275, 293, 294, 296, 297, 493, 523, 524, 643], "highest_longitudinal_frequency_at_gamma_cm-1": 650, "frequencies_at_zone_boundary_cm-1": {"q = (1, 0, 0)": [12, 38, 42, 68, 91, 92, 121, 124, 148, 168, 171, 187, 187, 198, 223, 252, 292, 308, 324, 492, 503, 529, 537, 628], "q = (1/2, 1/2, 1/2)": [13, 38, 42, 68, 91, 93, 123, 124, 147, 170, 171, 186, 188, 198, 224, 250, 292, 309, 324, 493, 502, 529, 537, 628], "q = (1/2, 1/2, 0)": [46, 51, 57, 87, 91, 115, 124, 140, 154, 179, 197, 206, 216, 224, 230, 250, 266, 270, 279, 302, 496, 523, 637, 644], "q = (0, 0, 1/2)": [47, 50, 57, 85, 92, 117, 124, 139, 154, 173, 202, 203, 216, 222, 232, 250, 267, 271, 279, 303, 496, 522, 638, 645], "q = (1, 0, 1/2)": [54, 55, 59, 100, 100, 123, 129, 144, 145, 171, 176, 190, 227, 228, 234, 245, 246, 276, 308, 309, 522, 522, 618, 635]}, "dispersion_cm-1": {"(ζ, 0, 0)": {"ζ = 0": [0, 0, 0, 4, 12, 16, 111, 119, 140, 187, 206, 207, 212, 214, 235, 279, 293, 294, 296, 305, 503, 523, 640, 643], "ζ = 1/4*": [9, 17, 18, 31, 33, 75, 113, 120, 141, 186, 205, 206, 207, 214, 244, 274, 287, 289, 297, 309, 503, 524, 635, 642], "ζ = 1/2*": [11, 30, 30, 60, 61, 114, 116, 122, 144, 182, 192, 199, 203, 218, 231, 273, 276, 290, 301, 351, 505, 526, 617, 637], "ζ = 3/4*": [12, 36, 39, 82, 83, 102, 120, 123, 147, 174, 176, 191, 194, 200, 222, 258, 290, 306, 312, 427, 506, 528, 579, 631], "ζ = 1": [12, 38, 42, 68, 91, 92, 121, 124, 148, 168, 171, 187, 187, 198, 223, 252, 292, 308, 324, 492, 503, 529, 537, 628]}, "(0, ζ, 0)": {"ζ = 0": [0, 0, 0, 4, 12, 16, 112, 123, 140, 179, 205, 207, 212, 214, 241, 275, 293, 294, 297, 306, 493, 524, 643, 650], "ζ = 1/4*": [22, 31, 36, 38, 68, 79, 110, 126, 145, 180, 203, 204, 212, 215, 251, 262, 279, 291, 299, 299, 493, 524, 641, 646], "ζ = 1/2*": [43, 51, 57, 67, 91, 111, 113, 133, 152, 185, 196, 198, 207, 223, 232, 249, 277, 290, 305, 316, 494, 526, 630, 637], "ζ = 3/4*": [35, 60, 76, 80, 87, 87, 115, 125, 150, 177, 185, 190, 192, 213, 216, 266, 277, 299, 316, 405, 498, 533, 589, 631], "ζ = 1": [12, 38, 42, 68, 91, 92, 121, 124, 148, 168, 171, 187, 187, 198, 223, 252, 292, 308, 324, 492, 503, 529, 537, 628]}, "(0, 0, ζ)": {"ζ = 0": [0, 0, 0, 4, 12, 16, 111, 122, 140, 182, 206, 207, 212, 214, 238, 278, 293, 294, 296, 306, 496, 523, 643, 647], "ζ = 1/8*": [19, 19, 27, 39, 40, 46, 111, 123, 142, 182, 204, 205, 213, 213, 241, 274, 290, 292, 293, 304, 496, 523, 642, 647], "ζ = 1/4*": [35, 36, 45, 69, 70, 85, 111, 127, 145, 183, 199, 205, 210, 217, 246, 263, 279, 285, 287, 301, 496, 523, 640, 647], "ζ = 3/8*": [45, 46, 54, 82, 87, 113, 115, 134, 151, 178, 202, 204, 206, 224, 239, 259, 262, 279, 280, 302, 496, 522, 638, 645], "ζ = 1/2": [47, 50, 57, 85, 92, 117, 124, 139, 154, 173, 202, 203, 216, 222, 232, 250, 267, 271, 279, 303, 496, 522, 638, 645]}}, "density_of_states": {"bin_width_cm-1": 40, "percent_of_modes": [3, 14, 11, 10, 12, 12, 8, 11, 1, 1, 0, 0, 3, 5, 1, 6, 1]}, "mean_frequency_cm-1": 241, "mean_frequency_by_element_cm-1": {"Ca": 238, "Nb": 257, "F": 238}, "debye_temperature_of_the_mean_frequency_K": 461, "widest_gap_cm-1": 14, "branch_groups": [{"branches": 9, "range_cm-1": [0, 154], "kinetic_energy_percent": {"F": 83, "Nb": 14}}, {"branches": 15, "range_cm-1": [168, 650], "kinetic_energy_percent": {"F": 70, "Ca": 18, "Nb": 12}}], "zero_point_energy_meV_per_atom": 44.7, "vibrational_free_energy_meV_per_atom": {"50 K": 44, "100 K": 40, "200 K": 23, "298 K": -3, "600 K": -125, "1000 K": -343}, "vibrational_entropy_J_per_K_mol_atoms": {"50 K": 4.1, "100 K": 10.6, "200 K": 21.7, "298 K": 29.9, "600 K": 46.0, "1000 K": 58.4}, "isochoric_heat_capacity_J_per_K_mol_atoms": {"50 K": 6.4, "100 K": 12.8, "200 K": 19.1, "298 K": 21.6, "600 K": 24.0, "1000 K": 24.6}, "isochoric_specific_heat_at_298_K_J_per_g_K": 0.701, "mean_on_site_force_constant_N_per_m": {"Ca": 148, "Nb": 549, "F": 99}, "rms_displacement_along_one_axis_at_298_K_Å": null, "rms_displacement_along_one_axis_at_0_K_Å": null, "rms_displacement_by_axis_at_298_K_Å": null}, "structure": {"cell": {"a": 10.017, "b": 6.092, "c": 5.872, "beta": 122.55}, "sites": [["Ca", "2a", 0, 0, 0], ["Nb", "2d", 0, 0.5, 0.5], ["F", "4i", 0.2665, 0, 0.2531], ["F", "8j", 0.0006, 0.2624, 0.7312]], "relaxed_in": "r²SCAN", "starting_structure": "a calculated one, made by putting other elements into a structure from the Materials Project or the Crystallography Open Database and relaxing it with the learned potential PET-OMat"}, "ground_state": {"method": "r²SCAN", "program": "dft", "energy_above_hull_meV_per_atom": 28, "magnetic_order": "ferromagnetic", "kind_of_order_is_decided_in_this_method": false}, "notes_on_the_results": {"notes": ["For the interpolation, each force constant, apart from the dipoles' part, which is summed by Ewald's method, is shared among its pair's periodic images, with weights that fall as the seventh power of their distance, and the shares are then adjusted to meet Born and Huang's conditions of rotational invariance and zero stress. That leaves the modes at the superlattice's own wavevectors as they were calculated.", "Calculated apart, the lowest mode is 32 cm⁻¹ at q = (1/3, 0, −1/3), where the interpolation gives 32, and 12 cm⁻¹ at q = (1/4, 1/4, −1/4), where the interpolation gives 13.", "No mode is imaginary at the wavevectors that were calculated. Between them the interpolation dips to 4i cm⁻¹ in a few modes, which is probably its own error.", "The mode of 4 cm⁻¹ at Γ is within the calculation's noise of zero, and so might be imaginary.", "The zone's boundary is listed only where a wave doubles the cell. The softest mode there has 100% of its kinetic energy on F. F moves furthest.", "The displacements are unsettled and may be far off, and the sums at 50 to 200 K are less sure than the rest, since they rest on the longest waves, which the interpolation makes too soft.", "The forces are those of its calculated ferromagnetic order at 0 K.", "The dispersion's lines are in the reciprocal axes of the conventional cell, and run from Γ up to the wave that doubles the primitive cell. A point with * is interpolated, which is least sure for the lowest branches, and can make a real mode imaginary, or an imaginary one real. At ζ = 0 the longitudinal modes have their shift for that direction. Here the interpolation may well make the lowest modes too soft.", "The remaining notes are on the crystal's structure and ground state.", "The crystal's structure is within 0.1 Å of space group R-3m.", "The crystal's relaxation began in space group Fm-3m with 8 atoms in the primitive cell, and didn't keep that symmetry.", "The magnetic order is undecided, since the lowest states are too close to rank with confidence.", "The gap depends on the order: in r²SCAN and on the same k-points, another state, with opposed spins and no net moment, has a gap that is 0.07 eV wider.", "Without a U, the gap in r²SCAN of a compound with moments on an open d shell can be several times too narrow."]}, "run_times": {"this_property": ["r²SCAN single point, 90 runs (spin-polarised): from 20 s (8 atoms, 384 k-points) to 4.3 min (48 atoms, 72 k-points) on 16 vCPUs (AMD EPYC), summing to 1.8 h.", "PBEsol+U single point, 3 runs (spin-polarised): from 18 s (8 atoms, 252 k-points) to 27 s (32 atoms, 16 k-points) on 4 vCPUs (AMD EPYC), summing to 65 s.", "PBEsol+U single point (32 atoms, 72 k-points, spin-polarised): 25 s on 16 vCPUs (AMD EPYC).", "PBEsol+U search for the lowest filling of the orbitals (32 atoms, 9 k-points, spin-polarised, light settings): 4.0 min on 4 vCPUs (AMD EPYC).", "PBEsol+U relaxation (32 atoms, 16 k-points, spin-polarised, 9 steps): 23 s on 16 vCPUs (AMD EPYC).", "PBEsol+U single point with band energies, 2 runs (8 atoms, 252 k-points, spin-polarised): 9 s (bands at 73 k-points) and 17 s (bands at 135 k-points) on 16 vCPUs (AMD EPYC).", "PBEsol+U DFPT permittivity and Born charges with their ground state (8 atoms, 105 k-points, further k-points of its own for the field's response, spin-polarised): 40 s on 16 vCPUs (AMD EPYC).", "phonopy, phonon spectrum and thermal properties from given force constants (8 atoms): 2 s on 4 vCPUs (AMD EPYC).", "phonopy, phonon spectrum and thermal properties from given force constants (8 atoms): 14 s on 1 vCPU (Intel Xeon).", "phonopy, phonon density of states from given force constants (8 atoms): 5 s on 1 vCPU (Intel Xeon).", "phonopy, phonon dispersion from given force constants (8 atoms): 1 s on 1 vCPU (Intel Xeon).", "Together these used 29 vCPU-hours."]}}